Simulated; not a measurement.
{"formula": "Sr3As2", "space_group": "Pnma", "property": "electronic permittivity and Born charges", "method": {"name": "HSE06 perturbation theory, with the ions held, on the structure from r²SCAN+rVV10", "program": "dft", "known_error": "In our tests of HSE06 on 19 crystals without moments, the electronic permittivity was typically 2% from the measured one, and at worst 35% too low."}, "notes": ["The indices and the reflectance, at normal incidence, hold well below the gap and above the vibrations, and the polarisability is by Clausius and Mossotti's relation. A single permittivity is a mean over directions, and the single index and the reflectance follow from the mean electronic permittivity. The principal indices are listed lowest first, and the birefringence is their spread.", "Tensors have x along a and y in the plane of a and b, and a Born tensor is that of the atom at its site's listed position, with a row for each direction of the field. An element's sites are numbered in the structure's order.", "The structure's stability wasn't tested in HSE06.", "The remaining notes are on the crystal's structure and ground state.", "The gap in r²SCAN+rVV10 is typically 20 to 30% too narrow, by our tests."], "caution": "Some of these results are doubtful; see the notes after them.", "values": {"electronic_permittivity": 7.44, "refractive_index": 2.73, "principal_refractive_indices": [2.705, 2.729, 2.748], "birefringence": 0.043, "reflectance_below_the_gap": 0.215, "electronic_polarisability_Å3_per_formula_unit": 25.8, "electronic_permittivity_tensor": [[7.31, 0, 0], [0, 7.45, 0], [0, 0, 7.55]], "born_charges_e": [{"site": "Sr1", "mean": 2.04, "tensor": [[2.23, 0, 0.18], [0, 1.58, 0], [0.16, 0, 2.3]]}, {"site": "Sr2", "mean": 2.11, "tensor": [[2.06, 0, 0.06], [0, 2.46, 0], [0.34, 0, 1.81]]}, {"site": "Sr3", "mean": 2.23, "tensor": [[1.92, 0, -0.21], [0, 2.49, 0], [-0.3, 0, 2.29]]}, {"site": "As1", "mean": -3.29, "tensor": [[-2.99, 0, 0.02], [0, -3.7, 0], [-0.09, 0, -3.19]]}, {"site": "As2", "mean": -3.09, "tensor": [[-3.23, 0, 0.11], [0, -2.83, 0], [-0.14, 0, -3.21]]}]}, "structure": {"cell": {"a": 8.126, "b": 4.536, "c": 17.212}, "sites": [["Sr", "4c", 0.0178, 0.25, 0.106], ["Sr", "4c", 0.1425, 0.25, 0.7172], ["Sr", "4c", 0.369, 0.25, 0.9363], ["As", "4c", 0.1537, 0.25, 0.3007], ["As", "4c", 0.2681, 0.25, 0.5448]], "relaxed_in": "r²SCAN+rVV10", "starting_structure": "a guess, made by putting other elements into another crystal's structure, and relaxing or resizing it with learned potentials"}, "ground_state": {"method": "r²SCAN+rVV10", "program": "dft", "energy_above_hull_meV_per_atom": 0, "magnetic_order": "none"}, "notes_on_the_results": {"notes": ["Those differ slightly, which adds to the error of any difference between the runs, and can by itself fail a check.", "The field's first k-mesh was too coarse, so HSE06's response is from a finer one.", "Where the gap without exact exchange is narrow or closed, as it is here, HSE06's electronic permittivity can be far off."]}, "run_times": {"this_property": ["HSE06 single point (20 atoms, 12 k-points): 22 s on 16 vCPUs (AMD EPYC).", "HSE06 DFPT permittivity and Born charges with their ground state (20 atoms, 12 k-points): 73 min on 32 vCPUs (Intel Xeon).", "r²SCAN DFPT permittivity and Born charges with their ground state (20 atoms, 12 k-points): 2.9 min on 16 vCPUs (Intel Xeon).", "r²SCAN DFPT permittivity and Born charges with their ground state (20 atoms, 48 k-points, 135-point k-mesh for the density and further k-points of its own for the field's response): 2.5 min on 16 vCPUs (AMD EPYC).", "HSE06 DFPT permittivity and Born charges with their ground state (20 atoms, 64 k-points, further k-points of its own for the field's response): 39 min on 32 vCPUs (Intel Xeon).", "Together these used 61 vCPU-hours."]}}